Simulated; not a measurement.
{"formula": "NaBH4", "space_group": "P4_2/nmc", "property": "point defect", "of": {"defect": "Be on B's site"}, "method": {"name": "r²SCAN supercell at one k-point, searched from several starting structures in PBEsol, corrected for its size, and set against HSE06's band edges", "program": "VASP 6.6.1, with our DFT code for the band edges and the permittivity, and pydefect 0.10.1 for the correction", "known_error": "Twenty-four acceptors' levels were 0.26 eV from measured ones on average, and mostly too deep; formation energies were 0.5 eV off for Schottky and Frenkel pairs, nearly all in halides, and a like calculation of neutral oxygen vacancies was 0.8 eV off."}, "notes": ["Charges from +3 to −1 were calculated, in a supercell of 96 atoms whose images lie 10.4 Å apart. There, at one mean-value k-point, away from Γ, VASP relaxed 18 defect structures with PBEsol, and then, with r²SCAN, the best at each charge that the defect held. A relaxation stops, often at its first step in the second functional, once it is predicted to gain under 4 meV more in the first or 8 meV in the second, and that gain is counted. One that runs out of steps may have up to 50 meV left. The size correction (after Kumagai and Oba) uses a static permittivity of 4.9 to 7.6 by axis.", "The remaining notes are on the crystal's structure and ground state.", "The gap in r²SCAN is typically 20 to 30% too narrow, by our tests."], "caution": "Some of these results are doubtful; see the notes after them.", "values": {"stable_charges": null, "transition_levels": null, "formation_energy_with_fermi_level_at_valence_band_top_eV": null, "formation_energy_with_fermi_level_in_mid_gap_eV": null}, "structure": {"origin_choice": 2, "cell": {"a": 4.294, "c": 5.803}, "sites": [["Na", "2a", 0.75, 0.25, 0.75], ["B", "2b", 0.75, 0.25, 0.25], ["H", "8g", 0.25, 0.5175, 0.6295]], "relaxed_in": "r²SCAN", "starting_structure": "a calculated one from the Materials Project"}, "ground_state": {"method": "r²SCAN", "program": "our DFT code", "energy_above_hull_meV_per_atom": 0, "magnetic_order": "none"}, "notes_on_the_results": {"notes": ["The band edges are HSE06's, by our DFT code, 7.6 eV apart. Aligned by the mean electrostatic potential, HSE06's valence-band top lies 0.55 eV below r²SCAN's, and its conduction-band bottom 0.25 eV above r²SCAN's, whose gap is 6.82 eV with the supercell's settings. Unless it is said below, a deep level stays put while those edges move, so its depth changes by that edge's shift.", "The defect's levels aren't settled, since at a charge of +3 the whole cell rearranged. Started from the same rearrangement, the perfect supercell gains nothing that matters in PBEsol, so the rearrangement is the defect's own, and reaches too far for this cell.", "The study goes on without counting those runs of the defect, so none of the numbers below is settled. As the Fermi level rises through the gap, the defect's charge goes from +3 to +1, then −1. (+3/+1) lies 2.97 eV above the valence-band top and 4.65 eV below the conduction-band bottom. It takes more than one electron at once (negative U), and there the charge +2 lies 1.44 eV higher. (+1/−1) lies 3.62 eV above the valence-band top and 4.00 eV below the conduction-band bottom. It takes more than one electron at once (negative U), and there the charge 0 lies 0.83 eV higher. A missing state could only deepen the acceptor level.", "At a charge of −1, it has 4 H at 1.42 Å, where B had 4 H at 1.22 Å. At a charge of +1, it has 3 H at 1.36 to 1.64 Å, where B had 4 H at 1.22 Å (of which 1 H is now 1.72 Å away), and lies 1.3 Å off the site, and 3 H atoms have moved 1.6 to 1.8 Å off their sites, and two H have formed a bond of 0.80 Å. At a charge of +3, it has 6 H at 1.60 to 1.64 Å, where B had 4 H at 1.22 Å (of which 4 H are now 3.26 to 3.65 Å away), and lies 3.2 Å off the site, and 3 H atoms have moved 1.5 to 1.8 Å off their sites, and two H have formed a bond of 0.76 Å.", "Formation energy, not settled: 2.18 eV with the Fermi level in mid-gap (−7.18 eV at the valence-band top and −1.63 eV at the conduction-band bottom), with chemical potentials, counted from the elements at 0 K, of −0.04 eV for Be and −0.29 eV for B, in equilibrium with solid NaH from the Materials Project, solid Na₂B₁₂H₁₂ from the Materials Project and solid Na₂BeH₄ (structure by analogy). By these energies the crystal can't form from H₂ at 1000 K and 1 bar (−0.71 eV for H), so the growth that needs the least of that gas is taken, whether or not it is the best. Where the energy is below zero, the defect would form until it had moved the Fermi level.", "At a charge of +3 and +1 at least one starting structure didn't settle, or rearranged the whole cell, and is left out.", "At a charge of +3 it has moved so far that it is really an interstitial beside a vacancy. This Be has no valence electron left to give once the defect's charge is −1, so at +1 and +3 the further holes are on the host's atoms. Only the nearest neighbours are listed, so longer bonds may be left out.", "The remaining notes are on the crystal's structure and ground state.", "The crystal's relaxation began in space group P-42_1c with 12 atoms in the primitive cell, and ended within 0.03 Å of the higher symmetry of space group P4_2/nmc."]}, "run_times": {"this_property": ["Our DFT code, r²SCAN single point, 2 runs (12 atoms): 4 s (96 k-points) and 6 s (360 k-points) on 4 vCPUs (Intel Xeon).", "Our DFT code, HSE06 single point with band energies (12 atoms, 54 k-points, bands at 4 k-points): 17 s on 16 vCPUs (AMD EPYC).", "Our DFT code, r²SCAN single point with band energies (12 atoms, 245 k-points, bands at 4 k-points): 5 s on 4 vCPUs (Intel Xeon).", "Our DFT code, r²SCAN DFPT Γ-point phonons, permittivity and Born charges with their ground state (12 atoms, 96 k-points, further k-points of its own for the field's response): 15 s on 16 vCPUs (AMD EPYC).", "pydefect, finite-size charge corrections, 20 runs: 2 to 4 s each on 4 vCPUs, summing to 53 s.", "Its runs, timed or not, include those on the perfect crystal, and any on an element, but not those behind its hull of competing phases."]}}